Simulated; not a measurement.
{"formula": "Cs3RbSc2Br9", "space_group": "P-3m1", "property": "magnetic ground state among collinear orders", "method": {"name": "r²SCAN+rVV10", "program": "dft", "known_error": "On oxides and halides that come out as metals without a U in our tests, it told rightly whether a magnet has a net moment or is an antiferromagnet in 25 of 44, and gave moments to 32 of 38 that have no magnetic order. Its competing phases and elements may have used any of our builds. Put on one zero, their energies agreed within 0.13 meV per atom in nine of ten, but about one magnetic run in fifty ended in another state."}, "notes": ["The moments are spins alone, and a site's is that within a sphere whose radius is about 0.4 of its atom's shortest bond.", "The polarisation is averaged over about 0.1 eV.", "Without a U, r²SCAN+rVV10 can turn an insulating oxide or halide with moments into a metal.", "r²SCAN+rVV10 can give a metal moments that are too large, or that the real one lacks, and can choose the wrong order."], "caution": "Some of these results are doubtful; see the notes after them.", "structure": {"cell": {"a": 7.787, "c": 10.623}, "sites": [["Cs", "1a", 0, 0, 0], ["Cs", "2d", "1/3", "2/3", 0.288], ["Rb", "1b", 0, 0, 0.5], ["Sc", "2d", "1/3", "2/3", 0.8494], ["Br", "3e", 0.5, 0, 0], ["Br", "6i", 0.1714, 0.8286, 0.7129]], "relaxed_in": "r²SCAN+rVV10", "starting_structure": "a calculated one from the Alexandria database"}, "values": {"magnetic_order": "ferromagnetic", "kind_of_order_is_decided_in_this_method": false, "net_moment_μB_per_formula_unit": 1.0, "magnetisation_T": 0.021, "site_moments_μB": {"Sc": 0.35}, "spin_polarisation_at_fermi_level_percent": 100, "whole_band_gap_of_the_insulating_spin_eV": 4.0, "list_of_orders": [{"order": "parallel spins", "energy_meV_per_magnetic_atom": 0}, {"order": "spins opposed in none of the Sc–Sc pairs at 5.52 Å and all at 8.68 Å", "energy_meV_per_magnetic_atom": 0.2}, {"order": "spins opposed in 1/3 of the Sc–Sc pairs at 5.52 Å and 1/3 at 8.68 Å", "energy_meV_per_magnetic_atom": 9.2}, {"order": "spins opposed in 1/3 of the Sc–Sc pairs at 5.52 Å and 2/3 at 8.68 Å", "energy_meV_per_magnetic_atom": 10.3}]}, "ground_state": {"method": "r²SCAN+rVV10", "program": "dft", "energy_above_hull_meV_per_atom": 51}, "notes_on_the_results": {"notes": ["By their coarse meshes of k-points, the list's energies can be several meV off.", "The magnetic order is undecided, since the lowest states are too close to rank with confidence. One of them has opposed spins and no net moment, and the values are for another. The pairs that Br bridges at over 140° are Sc–Br–Sc at 5.52 Å (180°).", "This is the lowest state found from nine collinear starts. The list's distances and energies, per Sc, are from rougher runs with fewer k-points, on the structure relaxed from parallel spins. With the full k-points, and relaxed only where that promised a gain, the best other state lies 0.2 meV per Sc higher. The list leaves out further states, from +16.5 up.", "The Sc ions lie on a symmetry axis and, by a rough count from the net moment, may have their d level partly filled, and no run started from a Jahn–Teller distortion that alternates from ion to ion. So r²SCAN+rVV10 could have missed a gap that needs such a distortion, or an order of the orbitals or charges.", "It is a half-metal, with its gap in the minority spin."]}}